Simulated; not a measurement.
{"material": "amorphous SiO₂/largely crystalline HfO₂ with an oxide layer of 50% Al and 50% Zr", "family": "dipole layers between amorphous silica and largely crystalline hafnia", "design": {"dopant": "Al", "codopant": "Zr", "share": 50}, "added_cations_1e14_per_cm2": {"Al": 3.63, "Zr": 3.63}, "method": "Learned potentials made this structure. NEP89 quenched the two films, and PET-MAD relaxed them, and then, with every mass set to 25 u, melted the middle of the stack at 5000 K, held it at 3200 K for 4.5 ps, cooled it to 1400 K in 9 ps and then to 100 K, and relaxed it. r²SCAN at 500 eV (PAW, Γ point, dipole correction) then relaxed it for up to 12 steps, towards 0.12 eV/Å. Atoms tagged 0 stayed where the potentials put them, and those tagged 2 moved as one body. The undoped stacks' and crystalline oxides' values were calculated beforehand in the DFT code, with the same PAW files. A threshold shift is the vacuum step of a blank, which is the same stack with a layer of HfO₂, less this stack's.", "check_against_measurements": "This method missed its check: for six elements, differences between mean shifts were 0.32 V off, where 0.25 was allowed and predicting no change gives 0.44. That supports a large change's direction, and not its size. The other quantities are unchecked. Measured with Al alone, in other stacks: +40 mV for each 10¹⁴/cm² (Suarez-Segovia et al., IEEE Electron Device Letters), and +0.12 V for 0.56 nm of its oxide (Zheng et al., IEEE Transactions on Electron Devices, 2022). No measured shift was compared for Zr.", "limits": "There is no silicon channel, gate metal or fixed charge, and the layer was put at the interface by hand. The potentials have no explicit long-range electrostatics. PET-MAD's energies favour large dipoles more than r²SCAN's do, so it probably exaggerates differences between layers. The slab's free faces can set its gap. The melt's height is fixed by an assumed volume for each oxide, which the added thickness mostly repeats.", "note": "This is one small glass. Its step scatters from glass to glass by 0.6 to 1.2 V, depending on the layer, so only the mean of many is a prediction. A state's shares are as the DFT code divides it among the atoms, and another division would give other shares.", "zero_of_the_shifts": "The blank only adds HfO₂ to HfO₂, which should shift nothing, yet its vacuum step lies 0.26 ± 0.05 V from that of the stack with no layer, for an unknown cause. So the zero of these shifts is unsure by about that much, and those from the blank were mostly more negative than the measured ones.", "threshold_shift_of_all_cells_V": {"mean": 0.092, "standard_error": 0.076, "cells": 128, "mean_from_the_stack_with_no_layer": 0.357}, "r2SCAN": {"vacuum_step_hafnia_less_silica_eV": -2.023, "slab_gap_eV": 3.512, "highest_filled_state_shares": {"O": 0.57, "Si": 0.43, "Hf": 0.0, "Zr": 0.0, "Al": 0.0}, "lowest_empty_state_shares": {"O": 0.39, "Si": 0.0, "Hf": 0.61, "Zr": 0.0, "Al": 0.0}, "threshold_shift_V": 0.474, "largest_force_left_eV_per_angstrom": 0.078, "dopants": {"Al": {"effective_coordination_number": 4.21, "oxygen_bond_angstrom": 1.788, "share_of_its_oxygens_on_Si": 0.38, "share_of_its_oxygens_on_Hf": 0.56}, "Zr": {"effective_coordination_number": 5.23, "oxygen_bond_angstrom": 2.079, "share_of_its_oxygens_on_Si": 0.25, "share_of_its_oxygens_on_Hf": 0.75}}, "Si_O_Si_bridges": 41, "oxygens_on_one_Si": 12, "O_O_bonds": 1}, "structure_from_the_learned_potentials": {"cell_angstrom": [10.5, 10.5, 29.0], "elements": "O O Si O O O O O O O Si O O O Si Si O O Si Si O O Si Si O O Si O Si Si O Si Si Si Si Si O Si Si O Si O Si O O O O O Si O O O O O O Si O O O O O O O Si O O Si O O O O O Hf O O Hf O O O O O Hf Hf Hf O Hf O O O O Hf O O O Hf O O Hf Hf O O O O O O O Hf O O O Hf Hf Hf O O O O O O O O Hf O O O Hf Hf Hf O Hf O Hf O O Hf O O O O Hf Hf Hf O O Zr O Al O O O Zr Al Al O Al O O Zr Zr O O O O O O O", "tags": "0101110100101101000010010111110001110000000001010000111101111101111110002112122122111122222122111122112112122111211221212211211212222112112212211111111111111111111111", "positions_angstrom": [[8.918, 8.432, 8.44], [0.914, 8.562, 14.467], [9.775, 1.052, 7.206], [7.221, 0.008, 8.305], [8.876, 10.061, 10.56], [3.557, 9.67, 9.959], [4.837, 8.443, 8.038], [10.474, 8.219, 11.556], [6.283, 1.078, 8.654], [0.777, 1.049, 6.619], [6.58, 8.364, 11.906], [5.702, 6.305, 5.609], [10.066, 0.008, 12.778], [4.922, 6.577, 10.008], [7.134, 6.383, 6.482], [2.475, 8.394, 13.994], [3.78, 4.45, 5.355], [2.109, 9.531, 5.494], [1.842, 8.138, 6.335], [5.511, 2.351, 8.008], [7.649, 8.934, 12.941], [2.535, 3.349, 7.308], [4.111, 5.93, 6.005], [8.482, 4.681, 10.566], [6.579, 3.515, 7.785], [2.898, 1.694, 14.186], [0.826, 1.344, 9.72], [4.097, 5.033, 11.755], [10.28, 9.796, 11.361], [7.979, 9.385, 9.423], [4.159, 5.885, 7.629], [8.142, 3.76, 7.507], [2.794, 3.078, 8.877], [0.111, 3.192, 12.204], [2.514, 4.972, 11.252], [0.104, 6.637, 11.725], [8.94, 2.442, 6.907], [2.239, 0.499, 6.192], [9.228, 8.556, 6.849], [8.087, 7.658, 6.08], [5.133, 6.892, 8.472], [8.111, 5.044, 6.482], [3.501, 2.99, 6.044], [4.367, 2.756, 9.077], [4.866, 2.257, 6.534], [0.316, 2.196, 10.971], [2.849, 6.98, 5.686], [9.392, 6.03, 10.768], [3.508, 9.333, 8.367], [3.264, 0.193, 7.473], [6.653, 6.576, 8.024], [2.259, 8.384, 7.904], [6.978, 8.452, 10.3], [1.632, 6.326, 11.173], [1.58, 3.999, 12.177], [3.817, 9.826, 11.559], [0.204, 7.961, 6.392], [2.485, 4.385, 9.74], [6.842, 4.825, 10.833], [5.05, 0.596, 14.645], [2.73, 9.165, 12.585], [0.101, 2.671, 13.73], [8.663, 4.085, 9.018], [4.357, 1.513, 13.419], [1.026, 10.378, 10.458], [9.133, 3.783, 11.783], [5.524, 5.724, 11.256], [3.988, 0.899, 11.969], [0.026, 6.102, 13.265], [9.102, 10.183, 6.597], [2.8, 1.732, 5.261], [9.939, 0.973, 8.826], [10.253, 8.087, 23.312], [1.61, 5.4, 20.058], [1.563, 2.804, 19.486], [6.752, 2.839, 23.314], [7.564, 0.984, 14.245], [1.506, 4.133, 23.686], [3.253, 1.364, 21.925], [4.917, 5.329, 20.152], [10.251, 9.339, 21.728], [3.253, 2.838, 23.312], [8.34, 1.348, 18.287], [6.798, 10.242, 15.87], [4.937, 10.056, 16.939], [10.024, 9.282, 19.663], [8.503, 1.694, 23.739], [3.253, 6.615, 21.927], [6.754, 6.614, 21.926], [8.501, 9.382, 23.686], [8.503, 5.502, 22.214], [10.223, 5.38, 18.278], [10.254, 6.617, 21.923], [1.502, 1.692, 23.737], [1.521, 6.412, 18.21], [7.186, 5.434, 17.966], [8.852, 9.618, 15.399], [10.153, 3.871, 19.574], [3.253, 8.088, 23.314], [5.002, 1.692, 23.738], [7.328, 4.619, 15.019], [8.47, 7.923, 19.53], [10.252, 1.365, 21.926], [4.97, 6.108, 16.182], [7.229, 1.754, 16.663], [5.003, 6.942, 23.738], [4.605, 8.052, 16.817], [6.752, 9.338, 21.73], [10.252, 4.089, 21.732], [5.308, 2.801, 13.333], [6.753, 9.132, 19.547], [7.138, 6.256, 16.1], [6.754, 8.087, 23.313], [0.376, 8.063, 18.358], [1.885, 2.222, 16.389], [4.999, 4.133, 23.687], [8.499, 4.134, 23.688], [3.402, 8.978, 15.237], [6.753, 1.365, 21.927], [3.023, 8.01, 18.292], [8.505, 6.942, 23.739], [5.003, 0.252, 22.214], [8.431, 0.073, 20.104], [1.412, 10.335, 19.978], [3.252, 4.088, 21.728], [3.36, 3.928, 19.643], [6.58, 4.252, 19.585], [1.502, 0.252, 22.211], [8.139, 2.855, 19.599], [5.002, 5.502, 22.214], [5.002, 9.382, 23.687], [8.501, 0.253, 22.213], [6.752, 4.087, 21.73], [2.977, 4.899, 17.848], [1.141, 1.29, 18.037], [1.501, 9.383, 23.684], [6.388, 8.194, 15.751], [5.628, 7.917, 18.55], [3.253, 9.337, 21.729], [10.253, 2.838, 23.314], [3.306, 9.674, 19.449], [1.502, 5.503, 22.214], [1.502, 6.942, 23.739], [7.344, 10.045, 17.863], [10.495, 8.698, 16.232], [10.0, 2.542, 17.986], [8.707, 6.386, 18.547], [3.13, 0.725, 18.215], [8.797, 7.122, 16.82], [2.009, 4.43, 14.895], [3.717, 4.555, 16.019], [8.646, 10.189, 13.675], [1.528, 2.73, 14.699], [1.441, 10.186, 16.554], [1.261, 6.045, 14.511], [4.88, 3.064, 16.005], [5.081, 10.298, 20.092], [6.636, 2.764, 14.874], [3.327, 0.489, 16.047], [8.537, 5.314, 20.113], [6.155, 6.818, 12.287], [5.061, 3.014, 19.172], [1.12, 6.66, 16.225], [9.962, 0.025, 18.055], [2.751, 6.808, 13.957], [5.218, 9.204, 11.998]]}, "structure_after_r2SCAN": {"cell_angstrom": [10.5, 10.5, 29.0], "elements": "O O Si O O O O O O O Si O O O Si Si O O Si Si O O Si Si O O Si O Si Si O Si Si Si Si Si O Si Si O Si O Si O O O O O Si O O O O O O Si O O O O O O O Si O O Si O O O O O Hf O O Hf O O O O O Hf Hf Hf O Hf O O O O Hf O O O Hf O O Hf Hf O O O O O O O Hf O O O Hf Hf Hf O O O O O O O O Hf O O O Hf Hf Hf O Hf O Hf O O Hf O O O O Hf Hf Hf O O Zr O Al O O O Zr Al Al O Al O O Zr Zr O O O O O O O", "tags": "0101110100101101000010010111110001110000000001010000111101111101111110002112122122111122222122111122112112122111211221212211211212222112112212211111111111111111111111", "positions_angstrom": [[8.918, 8.432, 8.44], [0.704, 8.757, 14.278], [9.775, 1.052, 7.206], [7.196, 0.008, 8.24], [8.812, 10.131, 10.498], [3.52, 9.697, 9.927], [4.837, 8.443, 8.038], [10.43, 8.327, 11.435], [6.283, 1.078, 8.654], [0.777, 1.049, 6.619], [6.478, 8.459, 11.852], [5.702, 6.305, 5.609], [9.976, 0.155, 12.675], [4.86, 6.641, 10.007], [7.134, 6.383, 6.482], [2.273, 8.596, 13.866], [3.78, 4.45, 5.355], [2.109, 9.531, 5.494], [1.842, 8.138, 6.335], [5.511, 2.351, 8.008], [7.546, 9.08, 12.856], [2.535, 3.349, 7.308], [4.111, 5.93, 6.005], [8.391, 4.773, 10.496], [6.579, 3.515, 7.785], [2.778, 1.969, 13.969], [0.813, 1.442, 9.687], [3.997, 5.159, 11.773], [10.228, 9.906, 11.286], [7.94, 9.408, 9.372], [4.159, 5.885, 7.629], [8.142, 3.76, 7.507], [2.794, 3.078, 8.877], [-0.01, 3.302, 12.113], [2.433, 5.043, 11.21], [-0.005, 6.744, 11.572], [8.94, 2.442, 6.907], [2.239, 0.499, 6.192], [9.228, 8.556, 6.849], [8.087, 7.658, 6.08], [5.133, 6.892, 8.472], [8.111, 5.044, 6.482], [3.501, 2.99, 6.044], [4.367, 2.756, 9.077], [4.866, 2.257, 6.534], [0.202, 2.354, 10.856], [2.849, 6.98, 5.686], [9.285, 6.142, 10.628], [3.508, 9.333, 8.367], [3.264, 0.193, 7.473], [6.653, 6.576, 8.024], [2.259, 8.384, 7.904], [6.887, 8.536, 10.256], [1.525, 6.375, 11.059], [1.488, 4.082, 12.15], [3.732, 9.921, 11.501], [0.204, 7.961, 6.392], [2.481, 4.391, 9.735], [6.756, 4.906, 10.78], [4.867, 0.817, 14.463], [2.569, 9.333, 12.465], [-0.07, 2.788, 13.637], [8.663, 4.085, 9.018], [4.237, 1.728, 13.221], [1.017, 10.507, 10.469], [9.021, 3.921, 11.744], [5.449, 5.797, 11.253], [3.904, 1.009, 11.819], [-0.14, 6.241, 13.11], [9.102, 10.183, 6.597], [2.8, 1.732, 5.261], [9.939, 0.973, 8.826], [9.955, 8.43, 23.024], [1.329, 5.716, 19.791], [1.3, 3.135, 19.214], [6.454, 3.182, 23.026], [7.373, 1.231, 13.951], [1.207, 4.476, 23.398], [2.954, 1.707, 21.636], [4.637, 5.662, 19.866], [9.953, 9.682, 21.44], [2.954, 3.181, 23.024], [8.095, 1.684, 18.006], [6.573, 10.532, 15.61], [4.701, 10.33, 16.752], [9.742, 9.619, 19.382], [8.205, 2.037, 23.45], [2.954, 6.958, 21.638], [6.456, 6.957, 21.638], [8.203, 9.725, 23.398], [8.205, 5.845, 21.925], [9.955, 5.716, 18.029], [9.955, 6.96, 21.634], [1.203, 2.034, 23.448], [1.292, 6.727, 17.966], [6.949, 5.759, 17.654], [8.644, 9.937, 15.219], [9.883, 4.202, 19.287], [2.955, 8.431, 23.025], [4.704, 2.035, 23.45], [7.212, 4.929, 14.724], [8.202, 8.267, 19.244], [9.954, 1.708, 21.638], [4.815, 6.428, 15.921], [7.054, 2.075, 16.355], [4.705, 7.285, 23.45], [4.404, 8.334, 16.609], [6.454, 9.68, 21.442], [9.954, 4.432, 21.444], [5.213, 2.986, 13.06], [6.48, 9.475, 19.273], [6.952, 6.572, 15.779], [6.456, 8.43, 23.025], [0.15, 8.381, 18.139], [1.728, 2.489, 16.166], [4.7, 4.476, 23.399], [8.201, 4.477, 23.4], [3.172, 9.237, 15.082], [6.455, 1.708, 21.638], [2.789, 8.309, 18.052], [8.207, 7.284, 23.45], [4.704, 0.595, 21.925], [8.16, 0.428, 19.829], [1.13, 10.668, 19.702], [2.954, 4.431, 21.44], [3.096, 4.246, 19.351], [6.306, 4.607, 19.282], [1.203, 0.595, 21.923], [7.867, 3.212, 19.292], [4.704, 5.845, 21.926], [4.704, 9.725, 23.398], [8.203, 0.596, 21.925], [6.454, 4.43, 21.442], [2.772, 5.238, 17.574], [0.893, 1.596, 17.774], [1.202, 9.726, 23.396], [6.176, 8.511, 15.519], [5.41, 8.185, 18.337], [2.954, 9.68, 21.441], [9.954, 3.181, 23.026], [3.03, 9.988, 19.184], [1.204, 5.846, 21.926], [1.203, 7.285, 23.45], [7.076, 10.399, 17.615], [10.256, 8.987, 16.017], [9.764, 2.863, 17.716], [8.438, 6.722, 18.272], [2.888, 1.048, 17.98], [8.575, 7.457, 16.563], [1.808, 4.686, 14.748], [3.572, 4.889, 15.749], [8.486, 10.433, 13.478], [1.408, 2.991, 14.486], [1.21, 10.476, 16.329], [1.05, 6.271, 14.366], [4.757, 3.425, 15.681], [4.793, 10.619, 19.818], [6.538, 3.071, 14.585], [3.109, 0.757, 15.841], [8.237, 5.666, 19.832], [6.105, 6.901, 12.266], [4.797, 3.357, 18.866], [0.859, 6.919, 16.03], [9.696, 0.338, 17.773], [2.582, 7.012, 13.882], [5.088, 9.249, 12.008]]}, "run_times": ["melt and quench of 2 cells with the learned potential PET-MAD, 64 runs (166 atoms): 2,160 to 4,729 s each on 4 vCPUs (Intel Xeon).", "r²SCAN relaxation, 128 runs (166 atoms): 83 to 837 s each on 16 vCPUs (AMD EPYC, Intel Xeon).", "HSE06 single point, 4 runs (166 atoms): 379 to 714 s each on 16 vCPUs (AMD EPYC, Intel Xeon)."]}